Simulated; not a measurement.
{"formula": "SrMg2CrN4", "space_group": "Pmn2_1", "property": "refractive index and optical absorption", "method": {"name": "r²SCAN by independent particles, moved to HSE06's gap, without excitons, local fields, phonons or spin–orbit coupling", "program": "dft", "known_error": "In our tests on 54 crystals with direct gaps over 1.2 eV, it missed the refractive index measured below the gap by 3% on average, while Abbe numbers were about a quarter too high, and absorption near the edge was often only half the measured."}, "notes": ["The onsets share the error of HSE06's gap. In our tests on eight compounds of Cr, Fe, Co or Ni without moments, HSE06's gap was always wider than the measured one, by 0.5 to 2.3 eV, about as much as it lay above plain r²SCAN's.", "Coordinates of k are in the reciprocal axes of the conventional cell.", "The remaining notes are on the crystal's structure and ground state.", "The gap in r²SCAN is typically 20 to 30% too narrow, by our tests."], "values": {"refractive_index_at_long_wavelengths": 2.41, "electronic_permittivity": 5.81, "refractive_index_at_589_nm": 2.61, "refractive_index_at_589_nm_by_polarisation": {"along a": 2.62, "along b": 2.6, "along c": 2.6}, "birefringence_at_long_wavelengths": 0.021, "birefringence_at_589_nm": 0.024, "abbe_number": 7.6, "onset_of_direct_absorption_at_1_per_μm_eV": 2.99, "onset_above_band_gap_eV": 0.26, "onset_of_direct_absorption_at_10_per_μm_eV": 3.07, "direct_absorption_at_589_nm_per_μm": 0, "efficiency_of_an_ideal_solar_cell_0.5_μm_thick_by_direct_absorption_percent": 4.4}, "structure": {"cell": {"a": 7.235, "b": 5.597, "c": 5.391}, "sites": [["Sr", "2a", 0, 0.1592, 0], ["Mg", "4b", 0.2433, 0.333, 0.4862], ["Cr", "2a", 0, 0.8011, 0.4772], ["N", "2a", 0, 0.1175, 0.512], ["N", "2a", 0, 0.739, 0.1604], ["N", "4b", 0.1924, 0.6755, 0.6116]], "relaxed_in": "r²SCAN", "starting_structure": "a calculated one from the Alexandria database"}, "ground_state": {"method": "r²SCAN", "program": "dft", "energy_above_hull_meV_per_atom": 43, "magnetic_order": "none"}, "notes_on_the_results": {"notes": ["Every transition is moved up by 0.90 eV, which makes the least direct gap 2.89 eV, as in HSE06. The band gap in HSE06 is 2.73 eV, and without phonons nothing is absorbed between the two.", "The transition across r²SCAN's least direct gap, at the zone-boundary point k = (0, 0.5, 0), is forbidden or nearly so: its Kane energy 2|p|²/m is under 0.01 eV. The first transition at that point whose mean Kane energy is 1 eV or more lies 2.23 eV higher.", "The polarisations' onsets lie close together: their spread, from where one reaches 1 per μm to where all do, is 0.07 eV.", "Up to 10 eV, the mean ε₂, smoothed, has peaks of 6.7 at 3.4 eV, 5.9 at 5.3 eV and 8.1 at 6.5 eV.", "Sunlight (AM1.5G) offers 3.7 mA/cm² above the band gap of 2.73 eV, of which a film 500 nm thick on a mirror, with no reflection at its front, absorbs 2.0 by direct transitions. With only the radiative loss of a perfect absorber with that gap, a film's efficiency would be 4.4%."]}, "run_times": {"this_property": ["HSE06 single point with band energies (16 atoms, 54 k-points, bands at 10 k-points): 43 s on 16 vCPUs (AMD EPYC).", "r²SCAN single point with independent-particle optics, 2 runs (16 atoms, 72 k-points): 23 s (1 k-point for the optics, 44 empty bands) and 5.0 min (68 empty bands) on 4 vCPUs (AMD EPYC).", "Together these used 33 vCPU-minutes."]}}